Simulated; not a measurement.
{"formula": "Co2Mn3O8", "space_group": "Pmn2_1", "property": "effective masses", "method": {"name": "r²SCAN+U without spin–orbit coupling or phonons, as the bare bands' conductivity masses, averaged over each edge's carriers at 300 K", "program": "The DFT code and BoltzTraP2 26.3.1"}, "notes": ["A carrier's mass is the harmonic mean over directions.", "The distance to the next band is the least at one k-point, among the states within 0.1 eV of the edge.", "A density-of-states mass is that of one band with both spins which would hold as many carriers.", "The moments are held in their order, which a real crystal may have lost at 300 K. Another order, even of nearly the same energy, can halve or double a heavy mass.", "These masses can depend strongly on the U, and with the same U two codes differed by a quarter in one of our tests. Real carriers in such a crystal may hop as small polarons, which are left out.", "Coordinates of k are in the reciprocal axes of the conventional cell.", "The remaining notes are on the crystal's structure and ground state.", "In our tests on oxides, the gap in r²SCAN with a U missed measured ones by 0.5 eV on average, and was about as often too wide as too narrow.", "r²SCAN+U can choose the wrong magnetic order, or give one to a crystal that really has none."], "caution": "Some of these results are doubtful; see the notes after them.", "structure": {"cell": {"a": 5.745, "b": 4.915, "c": 9.324}, "sites": [["Co", "2a", 0, 0.1712, 0], ["Co", "2a", 0, 0.173, 0.3958], ["Mn", "2a", 0, 0.8235, 0.6826], ["Mn", "4b", 0.2405, 0.6667, 0.1846], ["O", "2a", 0, 0.1582, 0.7901], ["O", "2a", 0, 0.493, 0.5771], ["O", "2a", 0, 0.5411, 0.0706], ["O", "2a", 0, 0.8099, 0.2929], ["O", "4b", 0.2216, 0.016, 0.5657], ["O", "4b", 0.237, 0.655, 0.7881]], "relaxed_in": "r²SCAN+U (U = 2.3 eV on Co and 1.7 eV on Mn)", "starting_structure": "a measured one from the Crystallography Open Database"}, "values": {"electron_mass_mₑ": 2.1, "electron_masses_by_direction_mₑ": {"along a": 1.4, "along c": 2.1, "along b": 3.9}, "electron_density_of_states_mass_mₑ": 3.0, "effective_density_of_conduction_states_at_300_K_per_cm3": 1.3e+20, "conduction_bottom_at": "zone-boundary point k = (0.5, 0.5, 0)", "distance_to_the_next_conduction_band_of_its_spin_eV": 0.0, "distance_to_the_conduction_bottom_of_the_other_spin_eV": 0.6, "hole_mass_mₑ": 9.2, "hole_masses_by_direction_mₑ": {"along a": 7.0, "along b": 8.2, "along c": 17}, "hole_density_of_states_mass_mₑ": 7.7, "effective_density_of_valence_states_at_300_K_per_cm3": 5.4e+20, "valence_top_at": "zone-boundary point k = (0.5, 0.5, 0.5)", "distance_to_the_next_valence_band_of_its_spin_eV": 0.0, "distance_to_the_valence_top_of_the_other_spin_eV": 0.13}, "ground_state": {"method": "r²SCAN+U", "program": "dft", "energy_above_hull_meV_per_atom": 0, "magnetic_order": "ferrimagnetic"}, "notes_on_the_results": {"notes": ["Two bands of one spin meet at the conduction bottom.", "Two bands of one spin meet at the valence top."], "on_the_method": {"known_error": "We have no test on magnets or on bands as narrow as its holes', whose masses depend strongly on the functional and the U, and whose real carriers often hop as small polarons."}}, "run_times": {"this_property": ["r²SCAN+U single point with band energies, 7 runs (26 atoms, 144 k-points, spin-polarised): from 34 s (bands at 1 k-point) to 2.2 min (bands at 320 k-points) on 16 vCPUs (AMD EPYC), summing to 11 min.", "BoltzTraP2, band interpolation and Boltzmann transport (26 atoms, 14 bands, 623 irreducible k-points): 21 s on 4 vCPUs (AMD EPYC).", "Together these used 2.9 vCPU-hours."]}}